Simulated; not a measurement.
{"formula": "Cd(NO3)(OH)", "space_group": "P2_1/c", "property": "electric field gradients and quadrupole couplings", "method": {"name": "r²SCAN", "program": "dft", "known_error": "In our tests on 74 crystals, 83 quadrupole couplings of various elements lay typically 10% from the measured ones, and within 25% four times in five, though small ones can be far off."}, "notes": ["The gradients are for atoms at rest. Vzz is the tensor's principal value of largest size. A coupling is the size of eQVzz/h, for the isotope's tabulated quadrupole moment Q (Stone, IAEA, INDC(NDS)-0833, 2021). A site's number counts its element's sites in the structure's order.", "Our tests had no ²H, and no ¹⁴N in a molecule. Where water or a CH₃, NH₃ or NH₄ group turns, a measured coupling is an average, and can be far smaller.", "The remaining notes are on the crystal's structure and ground state.", "The gap in r²SCAN is typically 20 to 30% too narrow, by our tests."], "caution": "Some of these results are doubtful; see the notes after them.", "values": {"sites": {"Cd": {"Vzz_1e21_V_per_m2": -12.2, "asymmetry": 0.34}, "N": {"Vzz_1e21_V_per_m2": -0.44, "asymmetry": 0.26, "Vzz_axis": "at 89° to its shortest bond (to O)", "isotope": "14N", "quadrupole_coupling_size_MHz": 0.216, "highest_NQR_line_MHz": 0.176}, "H": {"Vzz_1e21_V_per_m2": 3.81, "asymmetry": 0.03, "isotope": "2H", "quadrupole_coupling_size_MHz": 0.264, "highest_NQR_line_MHz": 0.2}, "O1": {"Vzz_1e21_V_per_m2": 8.45, "asymmetry": 0.44, "isotope": "17O", "quadrupole_coupling_size_MHz": 5.23, "highest_NQR_line_MHz": 1.51}, "O2": {"Vzz_1e21_V_per_m2": 21.6, "asymmetry": 0.69, "isotope": "17O", "quadrupole_coupling_size_MHz": 13.4, "highest_NQR_line_MHz": 3.72}, "O3": {"Vzz_1e21_V_per_m2": 21.5, "asymmetry": 0.83, "isotope": "17O", "quadrupole_coupling_size_MHz": 13.3, "highest_NQR_line_MHz": 3.61}, "O4": {"Vzz_1e21_V_per_m2": 21.3, "asymmetry": 0.63, "isotope": "17O", "quadrupole_coupling_size_MHz": 13.2, "highest_NQR_line_MHz": 3.71}}}, "structure": {"cell": {"a": 6.289, "b": 7.104, "c": 7.632, "beta": 113.18}, "sites": [["Cd", "4e", -0.0024, 0.1866, 0.1425], ["N", "4e", 0.4233, 0.643, 0.105], ["H", "4e", 0.2563, 0.1276, 0.9366], ["O", "4e", 0.088, 0.1236, 0.8864], ["O", "4e", 0.2305, 0.5738, 0.0845], ["O", "4e", 0.3949, 0.0692, 0.2835], ["O", "4e", 0.4265, 0.7141, 0.5089]], "relaxed_in": "r²SCAN", "starting_structure": "a guess, made by putting other elements into another crystal's structure, and relaxing or resizing it with learned potentials"}, "ground_state": {"method": "r²SCAN", "program": "dft", "energy_above_hull_meV_per_atom": 0, "magnetic_order": "none"}, "notes_on_the_results": {"notes": ["By Löwdin's projections, N's p orbital along the axis of Vzz holds 1.15 electrons, and the two across it 0.98 each on average. These counts move charge from anions to cations, so they compare only between sites with like neighbours, and to about 0.03 electron. In our tests an imbalance of under 0.2 electron followed the gradient poorly.", "Where the asymmetry is near 1, Vzz's sign and axis say little."]}, "run_times": {"this_property": ["r²SCAN single point with electric field gradients (28 atoms, 120 k-points): 6 s on 16 vCPUs (AMD EPYC).", "r²SCAN single point (28 atoms, 120 k-points): 18 s on 16 vCPUs (Intel Xeon).", "Together these used 6.4 vCPU-minutes."]}}